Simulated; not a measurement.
{"formula": "Hf5Ge3N", "space_group": "P6_3/mcm", "property": "optical response and colour of a metal", "method": {"name": "r²SCAN", "program": "dft", "known_error": "In our tests on 21 metals, its reflectance near 633 nm missed the measured one by 4 percentage points in the median, but by 19 to 28 in copper, TiN and AuAl₂, and in an earlier test by 38 in VN."}, "notes": ["The spectrum is that of independent particles, without local fields or spin–orbit coupling. The free electrons' damping isn't calculated, but taken as 0.1 eV. The transitions between bands are smeared by 0.1 eV, and their lifetimes, which would smooth peaks and dips, are left out.", "A reflectance is a flat surface's at normal incidence, and the colour is that of its mirror reflection in daylight. They and ε are means over polarisations. The film is free-standing and has that mean ε, and the sunlight is AM1.5G. The sphere is far smaller than the wavelength, and a value for a range is a mean over photon energy.", "The lowest plasmon is taken as the first energy at which ε₁ rises through zero with an ε₂ under 2, or under 5 if that zero is sharp. The strongest peak of energy loss can lie far higher. Over 8 eV ε₁ often grazes zero, so the plasmon can be many eV wide, and another zero could have counted. Its energy hasn't been tested against measurement."], "structure": {"cell": {"a": 7.88, "c": 5.581}, "sites": [["Hf", "4d", "1/3", "2/3", 0], ["Hf", "6g", 0.2334, 0, 0.25], ["Ge", "6g", 0.5964, 0, 0.25], ["N", "2b", 0, 0, 0]], "relaxed_in": "r²SCAN", "starting_structure": "a guess, made by putting other elements into a known structure and scaling its cell"}, "values": {"unscreened_plasma_energy_of_free_electrons_eV": 2.81, "least_unscreened_plasma_energy_over_polarisations_eV": 2.28, "polarisation_of_plasmon_and_onset": "along c", "lowest_plasmon_eV": 18.77, "interband_onset_eV": null, "reflectance_percent": {"450 nm": 44, "550 nm": 48, "633 nm": 45, "650 nm": 45}, "permittivity_at_633_nm": {"ε1": 8.7, "ε2": 16}, "interband_ε2": {"0.5 eV": 45, "0.75 eV": 34, "1 eV": 24, "1.25 eV": 20, "1.5 eV": 16, "2 eV": 16, "3 eV": 17, "5 eV": 12}, "colour_CIELAB": {"L*": 74, "a*": -2, "b*": 1, "C*": 3}, "sunlight_absorbed_by_an_opaque_piece_percent": 50, "daylight_through_a_10_nm_film_percent": 25, "width_of_hyperbolic_range_eV": 0.0, "absorption_of_a_small_sphere_in_water_um2_per_um3": {"400 to 700 nm": 11, "700 to 1350 nm": 5.8}, "mean_interband_ε2_from_800_to_2500_nm": 26}, "ground_state": {"method": "r²SCAN", "program": "dft", "energy_above_hull_meV_per_atom": 0, "magnetic_order": "none"}, "notes_on_the_results": {"notes": ["The free electrons' plasma energy is 2.81 eV (2.3 across c and 3.7 along c). The plasmon is given for light polarised along c, where the crystal conducts best. That polarisation's ε₁ first rises through zero at 1.39 eV, but with an ε₂ of 13 that is too damped to count as a plasmon. The lowest zero that is sharp, or has little loss, is the plasmon at 18.77 eV.", "For light polarised along c, the ε₂ of the transitions between bands is already over 1 at 0.3 eV, the lowest energy that is looked at, so no onset is given. A clear window, in which it stays under 1 just above the plasmon, is looked for only where the plasmon lies under 5 eV.", "At 633 nm, depending on the polarisation, it reflects 44% across c and 46% along c, a contrast of 2 points.", "The absorption of a small sphere of it in water has no strong, clear peak between 0.5 and 5 eV, but rises to 35 μm² per μm³ by 5 eV. The sphere's plasmon needs ε₁ near −3.5 and a small ε₂.", "From 5.11 eV to 5.95 eV, ε₁ is negative for one polarisation and positive for another, and that is the widest of several such stretches. But to count as hyperbolic it has to be larger in size than ε₂ in both, and no such range is 0.05 eV wide. Within that stretch it comes nearest at 5.64 eV, where ε is 2.6 + 12i across c and −2.7 + 12i along c."]}, "run_times": {"this_property": ["r²SCAN single point with independent-particle optics (18 atoms, 288 k-points, 317 bands, k·p interpolation between the k-points): 4.2 min on 4 vCPUs (AMD EPYC)."]}}